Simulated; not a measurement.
{"formula": "BaSr2O3", "space_group": "Immm", "property": "Seebeck coefficient against doping and temperature", "of": {"carriers": "holes"}, "method": {"name": "Boltzmann equation at a constant relaxation time, on HSE06's bands with spin–orbit coupling, as our own script fitted them to its levels and r²SCAN's", "program": "The DFT code and BoltzTraP2 26.3.1", "known_error": "In our only tests with gaps over 1 eV in r²SCAN, on three oxides and TiCoSb, whose gaps reach 2.2 eV, it fell short of all 14 measured coefficients, typically by a third."}, "notes": ["BoltzTraP2 interpolated the bands from 424 k-points that symmetry leaves distinct, and misses further points near the edges by about 1 meV.", "Each mass is that of one parabolic band with as many holes and the same conductivity or Seebeck coefficient.", "While one sign of carrier conducts, the coefficient depends on how the relaxation time changes with energy, and not on its length. The second set of values has scattering in proportion to the density of states, which in doped crystals missed measurements by more, nearly always falling short, and sometimes had the wrong sign.", "The highest power factor is sought among the dopings of 10¹⁷ to 10²¹ per cm³ that give the coefficient the carriers' own sign, and leave the Fermi level within 0.5 eV of the gap.", "Doping only moves the Fermi level in the static crystal's bands, which is crude at 10²¹ per cm³. Phonon drag and polarons are left out, and whether the crystal can be so doped or so heated isn't calculated.", "The remaining notes are on the crystal's structure and ground state.", "The gap in r²SCAN is typically 20 to 30% too narrow, by our tests."], "caution": "Some of these results are doubtful; see the notes after them.", "values": {"net_doping_per_cm3": [1e+18, 1e+19, 1e+20, 1e+21], "seebeck_coefficient_microvolt_per_K": {"300 K": [721, 522, 324, 127], "600 K": [762, 564, 365, 160], "900 K": [782, 583, 384, 180]}, "seebeck_coefficient_with_scattering_by_density_of_states_microvolt_per_K": {"300 K": [722, 524, 329, 155], "600 K": [786, 588, 389, 186], "900 K": [796, 598, 399, 191]}, "seebeck_coefficient_by_axis_microvolt_per_K": {"a": {"300 K": [645, 447, 248, 42], "600 K": [725, 530, 334, 173], "900 K": [942, 746, 553, 404]}, "b": {"300 K": [722, 523, 325, 127], "600 K": [762, 564, 365, 160], "900 K": [779, 581, 382, 177]}, "c": {"300 K": [672, 474, 281, 98], "600 K": [928, 742, 551, 418], "900 K": [1118, 921, 723, 518]}}, "conductivity_over_relaxation_time_1e18_per_ohm_m_s": {"300 K": [0.03, 0.3, 3.0, 29], "600 K": [0.029, 0.29, 2.9, 28], "900 K": [0.027, 0.27, 2.7, 26]}, "conductivity_over_relaxation_time_by_axis_1e18_per_ohm_m_s": {"a": {"300 K": [0.00084, 0.0083, 0.078, 0.43], "600 K": [0.00046, 0.0046, 0.045, 0.33], "900 K": [0.00057, 0.0057, 0.057, 0.6]}, "b": {"300 K": [0.088, 0.88, 8.8, 88], "600 K": [0.085, 0.85, 8.5, 84], "900 K": [0.08, 0.8, 8.0, 77]}, "c": {"300 K": [7.4e-05, 0.00073, 0.007, 0.053], "600 K": [7.9e-05, 0.00081, 0.0081, 0.091], "900 K": [0.0003, 0.003, 0.03, 0.4]}}, "fermi_level_below_the_valence_band_top_eV": {"300 K": [-0.16, -0.1, -0.04, 0.05], "600 K": [-0.36, -0.24, -0.12, 0.03], "900 K": [-0.57, -0.39, -0.21, 0.0]}, "conductivity_mass_in_electron_masses": {"300 K": [0.95, 0.95, 0.95, 0.96], "600 K": [0.98, 0.98, 0.98, 1.0], "900 K": [1.0, 1.0, 1.1, 1.1]}, "seebeck_mass_in_electron_masses": {"300 K": [5.8, 5.8, 5.7, 4.8], "600 K": [4.0, 4.0, 4.0, 3.4], "900 K": [3.1, 3.1, 3.1, 2.7]}, "highest_power_factor_over_relaxation_time_1e10_W_per_m_K2_s": {"300 K": 52, "600 K": 74, "900 K": 85}, "doping_at_that_power_factor_per_cm3": {"300 K": 6e+20, "600 K": 8e+20, "900 K": 9e+20}, "seebeck_coefficient_at_that_power_factor_microvolt_per_K": {"300 K": 173, "600 K": 185, "900 K": 191}, "gap_of_these_bands_eV": 3.9}, "structure": {"cell": {"a": 3.726, "b": 5.301, "c": 11.267}, "sites": [["Ba", "2a", 0, 0, 0], ["Sr", "4i", 0, 0, 0.3316], ["O", "2d", 0.5, 0, 0.5], ["O", "4j", 0.5, 0, 0.1783]], "relaxed_in": "r²SCAN", "starting_structure": "a calculated one from the Alexandria database"}, "ground_state": {"method": "r²SCAN", "program": "dft", "energy_above_hull_meV_per_atom": 25, "magnetic_order": "none"}, "notes_on_the_results": {"notes": ["The bands are r²SCAN's, corrected by a fit to HSE06's own levels at 63 k-points. Near the edges the fit misses a point that is left out of it by about 2 meV, on average.", "The bands have a gap of 3.90 eV, against a gap of 2.92 eV in r²SCAN with spin–orbit coupling.", "Within 0.3 eV of their top, the valence bands have maxima at the zone-boundary point k = (0.5, 0, 0.5) (one valley). Here k is in the reciprocal axes of the conventional cell. Valleys with a barrier of under 15 meV between them count as one.", "The values without an axis are for grains of all orientations side by side. It can conduct under 5% as well along a and along c as it does at best, so the coefficient there is of little use."]}, "run_times": {"this_property": ["r²SCAN+SOC single point with band energies, 3 runs (6 atoms, 72 k-points): from 11 s (bands at 65 k-points) to 18 s (bands at 252 k-points) on 16 vCPUs (AMD EPYC), summing to 42 s.", "r²SCAN+SOC single point with band energies, 3 runs (6 atoms, 72 k-points): from 10 s (bands at 15 k-points) to 13 s (bands at 13 k-points) on 4 vCPUs (AMD EPYC), summing to 34 s.", "Gaussian-process model of a hybrid's correction to the bands, 3 runs: 2 to 3 s each on 4 vCPUs, summing to 7 s.", "HSE06+SOC single point with band energies, 2 runs (6 atoms, 48 k-points, light settings): 32 s (bands at 28 k-points) and 34 s (bands at 20 k-points) on 16 vCPUs (AMD EPYC).", "BoltzTraP2, band interpolation and Boltzmann transport (6 atoms, 9 bands, 424 irreducible k-points): 7 s on 4 vCPUs (AMD EPYC).", "BoltzTraP2, band interpolation and search for valleys (6 atoms, 9 bands, 424 irreducible k-points): 6 s on 4 vCPUs (Intel Xeon).", "Together these used 32 vCPU-minutes."]}}